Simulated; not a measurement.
{"formula": "NbO(PO4)", "space_group": "P4/n", "property": "phonon spectrum", "method": {"name": "harmonic phonons by finite displacements in r²SCAN", "program": "The DFT code for the forces and phonopy 4.13 for the interpolation, with our own scripts for the force constants and sums", "known_error": "In our tests of r²SCAN on insulators without moments, the highest optical frequency at Γ, without any longitudinal shift, was typically 1.3% from the measured one (91 crystals) and the entropy at 298 K 1.2% (62), with nine in ten within about 6 and 4%, but one soft polar mode was 30% too low."}, "notes": ["The force constants are from frozen waves at 12 distinct wavevectors, on a superlattice that is at least 16 Å across.", "The LO–TO splitting is from Born charges and ε∞ found by perturbation theory with r²SCAN.", "The optical frequencies at Γ are without the shift of the longitudinal modes.", "The sums over the modes are given whether or not the crystal survives to each temperature, and leave out anharmonicity and thermal expansion.", "An instability between the calculated wavevectors could be missed, as could a weak one to a uniform strain.", "The Debye temperature is that of a Debye spectrum with the same mean frequency, and can lie far from the usual one, which rests on the sound waves.", "The dispersion's lines are in the reciprocal axes of the conventional cell, and run from Γ up to the wave that doubles the primitive cell. A point with * is interpolated, which is least sure for the lowest branches, and can make a real mode imaginary. At ζ = 0 the longitudinal modes have their shift for that direction.", "The remaining notes are on the crystal's structure and ground state.", "In a wide-gap oxide of Ti, V, Nb, Ta, Mo or W, the gap in r²SCAN is typically 0 to 15% below the measured edge of absorption, by our tests."], "structure": {"origin_choice": 2, "cell": {"a": 6.419, "c": 4.103}, "sites": [["Nb", "2c", 0.25, 0.25, 0.2813], ["P", "2a", 0.25, 0.75, 0], ["O", "2c", 0.25, 0.25, 0.7098], ["O", "8g", 0.0561, 0.7302, 0.786]], "relaxed_in": "r²SCAN", "starting_structure": "a measured one from the Crystallography Open Database"}, "values": {"has_imaginary_modes": false, "highest_frequency_cm-1": 1235, "optical_frequencies_at_gamma_cm-1": [68, 109, 109, 158, 174, 200, 200, 226, 226, 253, 281, 284, 284, 284, 284, 341, 341, 370, 371, 371, 445, 453, 463, 580, 580, 600, 600, 603, 616, 765, 766, 985, 1009, 1009, 1013, 1013, 1080, 1105, 1172], "highest_longitudinal_frequency_at_gamma_cm-1": 1227, "frequencies_at_zone_boundary_cm-1": {"Z": [67, 67, 114, 115, 115, 153, 153, 174, 194, 194, 197, 249, 274, 274, 279, 282, 282, 297, 362, 381, 381, 390, 394, 394, 410, 445, 571, 571, 586, 586, 644, 656, 913, 964, 989, 1005, 1005, 1007, 1007, 1071, 1108, 1193], "X": [84, 84, 90, 90, 139, 139, 180, 180, 196, 196, 247, 247, 255, 255, 284, 284, 318, 318, 346, 346, 385, 385, 424, 424, 467, 467, 574, 574, 592, 592, 621, 621, 766, 766, 993, 993, 1010, 1010, 1093, 1093, 1211, 1211], "R": [99, 99, 124, 124, 147, 147, 168, 168, 230, 230, 244, 244, 256, 256, 285, 285, 297, 297, 363, 363, 373, 373, 416, 416, 422, 422, 562, 562, 579, 579, 662, 662, 915, 915, 996, 996, 1006, 1006, 1072, 1072, 1157, 1157], "A": [103, 103, 116, 116, 186, 186, 200, 200, 237, 237, 252, 252, 253, 253, 278, 278, 312, 312, 323, 323, 394, 394, 413, 413, 432, 432, 547, 547, 575, 575, 671, 671, 909, 909, 1000, 1000, 1000, 1000, 1074, 1074, 1172, 1172], "M": [132, 132, 132, 132, 150, 150, 170, 170, 201, 201, 224, 224, 285, 285, 288, 288, 316, 316, 330, 330, 399, 399, 434, 434, 487, 487, 553, 553, 584, 584, 621, 621, 767, 767, 990, 990, 1005, 1005, 1092, 1092, 1235, 1235]}, "dispersion_cm-1": {"(ζ, 0, 0)": {"ζ = 0": [0, 0, 0, 68, 109, 109, 158, 174, 200, 200, 226, 232, 253, 281, 284, 284, 284, 299, 341, 370, 371, 371, 445, 453, 463, 475, 580, 585, 600, 600, 603, 616, 765, 766, 985, 1009, 1013, 1013, 1080, 1105, 1172, 1227], "ζ = 1/4*": [46, 50, 79, 103, 105, 158, 164, 177, 183, 194, 234, 238, 252, 273, 284, 284, 300, 303, 344, 354, 366, 396, 441, 446, 454, 472, 570, 586, 591, 598, 617, 618, 766, 766, 987, 1003, 1010, 1012, 1084, 1102, 1188, 1225], "ζ = 1/2": [84, 84, 90, 90, 139, 139, 180, 180, 196, 196, 247, 247, 255, 255, 284, 284, 318, 318, 346, 346, 385, 385, 424, 424, 467, 467, 574, 574, 592, 592, 621, 621, 766, 766, 993, 993, 1010, 1010, 1093, 1093, 1211, 1211]}, "(ζ, ζ, 0)": {"ζ = 0": [0, 0, 0, 68, 109, 109, 158, 174, 200, 200, 226, 232, 253, 281, 284, 284, 284, 299, 341, 370, 371, 371, 445, 453, 463, 475, 580, 585, 600, 600, 603, 616, 765, 766, 985, 1009, 1013, 1013, 1080, 1105, 1172, 1227], "ζ = 1/4": [66, 93, 99, 123, 140, 165, 165, 175, 182, 188, 223, 241, 255, 279, 285, 287, 303, 309, 331, 340, 383, 403, 435, 445, 461, 483, 566, 582, 587, 590, 614, 620, 766, 767, 987, 1000, 1007, 1008, 1087, 1098, 1202, 1231], "ζ = 1/2": [132, 132, 132, 132, 150, 150, 170, 170, 201, 201, 224, 224, 285, 285, 288, 288, 316, 316, 330, 330, 399, 399, 434, 434, 487, 487, 553, 553, 584, 584, 621, 621, 767, 767, 990, 990, 1005, 1005, 1092, 1092, 1235, 1235]}, "(0, 0, ζ)": {"ζ = 0": [0, 0, 0, 68, 109, 109, 158, 174, 200, 200, 226, 226, 271, 281, 284, 284, 284, 284, 341, 341, 371, 371, 371, 445, 453, 463, 580, 580, 600, 600, 603, 633, 766, 916, 985, 1009, 1009, 1013, 1013, 1080, 1105, 1227], "ζ = 1/4": [55, 55, 90, 119, 121, 121, 165, 165, 177, 214, 216, 216, 268, 271, 271, 285, 285, 289, 364, 364, 367, 384, 384, 416, 434, 449, 575, 575, 593, 593, 626, 645, 859, 943, 987, 1007, 1007, 1010, 1010, 1076, 1106, 1211], "ζ = 1/2": [67, 67, 114, 115, 115, 153, 153, 174, 194, 194, 197, 249, 274, 274, 279, 282, 282, 297, 362, 381, 381, 390, 394, 394, 410, 445, 571, 571, 586, 586, 644, 656, 913, 964, 989, 1005, 1005, 1007, 1007, 1071, 1108, 1193]}}, "density_of_states": {"bin_width_cm-1": 100, "percent_of_modes": [4, 17, 19, 13, 9, 10, 5, 1, 2, 5, 10, 3, 2]}, "mean_frequency_cm-1": 492, "mean_frequency_by_element_cm-1": {"Nb": 269, "P": 651, "O": 504}, "debye_temperature_of_the_mean_frequency_K": 943, "widest_gap_cm-1": 94, "branch_groups": [{"branches": 26, "range_cm-1": [0, 487], "kinetic_energy_percent": {"O": 73, "Nb": 21}}, {"branches": 6, "range_cm-1": [547, 671], "kinetic_energy_percent": {"O": 56, "P": 38}}, {"branches": 2, "range_cm-1": [765, 964], "kinetic_energy_percent": {"O": 85, "Nb": 13}}, {"branches": 8, "range_cm-1": [985, 1235], "kinetic_energy_percent": {"O": 73, "P": 26}}], "zero_point_energy_meV_per_atom": 91.4, "vibrational_free_energy_meV_per_atom": {"50 K": 91, "100 K": 90, "200 K": 83, "298 K": 70, "600 K": -1, "1000 K": -148}, "vibrational_entropy_J_per_K_mol_atoms": {"50 K": 0.8, "100 K": 3.5, "200 K": 10.0, "298 K": 15.7, "600 K": 29.1, "1000 K": 40.7}, "isochoric_heat_capacity_J_per_K_mol_atoms": {"50 K": 2.0, "100 K": 6.3, "200 K": 12.5, "298 K": 16.3, "600 K": 21.6, "1000 K": 23.5}, "isochoric_specific_heat_at_298_K_J_per_g_K": 0.559, "mean_on_site_force_constant_N_per_m": {"Nb": 599, "P": 987, "O": 345}, "rms_displacement_along_one_axis_at_298_K_Å": {"Nb": 0.059, "P": 0.065, "O": 0.093}, "rms_displacement_along_one_axis_at_0_K_Å": {"Nb": 0.032, "P": 0.038, "O": 0.059}, "rms_displacement_by_axis_at_298_K_Å": {"Nb": {"c": 0.06, "perpendicular to c": 0.059}, "P": {"c": 0.074, "perpendicular to c": 0.06}, "O": {"c": 0.092, "perpendicular to c": 0.094}}}, "ground_state": {"method": "r²SCAN", "program": "dft", "energy_above_hull_meV_per_atom": 0, "magnetic_order": "none"}, "notes_on_the_results": {"notes": ["The zone's boundary is listed only where a wave doubles the cell. The softest mode there has 42% of its kinetic energy on O, 39% on Nb and 18% on P, and moves the atoms mostly perpendicular to c."]}, "run_times": {"this_property": ["r²SCAN single point, 13 runs (14 atoms, 64 k-points): 8 to 13 s each on 4 vCPUs (AMD EPYC), summing to 2.5 min.", "r²SCAN single point, 106 runs: from 6 s (28 atoms, 32 k-points) to 29 s (56 atoms, 16 k-points) on 16 vCPUs, summing to 26 min.", "r²SCAN DFPT permittivity and Born charges with their ground state (14 atoms, 54 k-points, further k-points of its own for the field's response): 10 s on 16 vCPUs (AMD EPYC).", "phonopy, phonon spectrum and thermal properties from given force constants (14 atoms): 4 s on 4 vCPUs (AMD EPYC).", "phonopy, phonon density of states from given force constants (14 atoms): 2 s on 4 vCPUs (AMD EPYC).", "phonopy, phonon dispersion from given force constants (14 atoms): 2 s on 4 vCPUs (AMD EPYC).", "Together these used 7.2 vCPU-hours."]}}